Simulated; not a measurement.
{"formula": "TaNbFe", "space_group": "Ima2", "property": "altermagnetism and spin splitting", "method": {"name": "r²SCAN", "program": "dft", "known_error": "Its classing of a given order agreed with a second analysis for all 137 antiferromagnets in our tests, so it is as sure as the calculated order and structure."}, "notes": ["The values leave out spin–orbit coupling.", "The remaining notes are on the crystal's structure and ground state.", "r²SCAN puts the magnetic metals Cr, Fe and Co too low in energy beside many of their compounds, so one that has been made can seem unstable, most of all where that element is among its competing phases.", "r²SCAN can give a metal moments that are too large, or that the real one lacks, and can choose the wrong order."], "structure": {"cell": {"a": 4.959, "b": 6.185, "c": 6.185}, "sites": [["Ta", "4b", 0.25, 0.1594, 0], ["Nb", "4b", 0.25, 0.6608, 0.1798], ["Fe", "4a", 0, 0, 0.3401]], "relaxed_in": "r²SCAN", "starting_structure": "a calculated one from the Alexandria database"}, "values": {"is_altermagnet": false, "largest_spin_moment_within_a_sphere_μB": 1.84, "best_other_order_less_best_altermagnet_meV_per_magnetic_atom": -183}, "ground_state": {"method": "r²SCAN", "program": "dft", "energy_above_hull_meV_per_atom": 88, "magnetic_order": "antiferromagnetic"}, "notes_on_the_results": {"notes": ["In the calculated order, spins are parallel out to 2.48 Å, and opposed in all of the Fe–Fe pairs at 4.37 Å and in none at 4.96 Å. The real crystal's pattern can be another.", "It isn't an altermagnet, since a translation takes one spin's atoms to the other's, which makes the two spins' bands the same at every k-point. Of the orders that were searched, the best altermagnet lies 183 meV per Fe higher. That compares the best order of each sort on the structure and k-points of the search's rougher runs, and so leaves out what each gains by relaxing."]}}